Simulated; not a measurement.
{"formula": "CeS2Cl5", "space_group": "P1", "property": "band gap", "method": {"name": "HSE06, without phonons or spin–orbit coupling", "program": "dft", "known_error": "We have no test on such magnets, and in our tests on 44 magnetic insulators of 3d metals HSE06 missed the measured gap by 0.7 eV on average."}, "notes": ["The least direct gap is taken within one spin.", "HSE06's band edges were sought on its k-mesh, at points where the ground state's bands lie at or near their edges, and where its own levels pointed to a narrower gap. So a place that symmetry doesn't fix is usually taken from those bands, and is only rough.", "Coordinates of k are in the reciprocal axes of the conventional cell.", "The remaining notes are on the crystal's structure and ground state.", "r²SCAN leaves the 4f electron of trivalent Ce at the Fermi level, which can make an insulator a metal. A partly filled 4f shell has several states in r²SCAN, and a calculation can end in one that is up to 0.1 eV per atom above the lowest.", "r²SCAN+rVV10 can choose the wrong magnetic order, or give one to a crystal that really has none."], "caution": "The crystal's structure or ground state is in some doubt; see the notes after the results.", "values": {"band_gap_eV": 3.18, "gap_type": "indirect, but nearly direct", "valence_top_at": "zone-boundary point k = (0.5, −0.5, 0)", "conduction_bottom_at": "near k = (−0.02, 0.17, 0.01)", "least_direct_gap_eV": 3.2, "least_direct_gap_at": "Γ"}, "structure": {"cell": {"a": 4.316, "b": 5.395, "c": 10.019, "alpha": 75.06, "beta": 83.56, "gamma": 90.96}, "sites": [["Ce", "1a", 0, 0, 0], ["S", "1a", 0.1006, 0.3872, 0.4142], ["S", "1a", 0.3434, 0.3977, 0.5612], ["Cl", "1a", 0.0611, 0.483, 0.7344], ["Cl", "1a", -0.1119, 0.0197, 0.4538], ["Cl", "1a", 0.4479, -0.0804, 0.1849], ["Cl", "1a", 0.5425, 0.9447, 0.8335], ["Cl", "1a", 0.9635, 0.4645, 0.0731]], "relaxed_in": "r²SCAN+rVV10", "starting_structure": "a calculated one from the Alexandria database"}, "ground_state": {"method": "r²SCAN+rVV10", "program": "dft", "energy_above_hull_meV_per_atom": 70, "band_gap_eV": 0.78, "magnetic_order": "ferromagnetic", "kind_of_order_is_decided_in_this_method": false}, "notes_on_the_results": {"notes": ["Both edges belong to the majority spin.", "The remaining notes are on the crystal's structure and ground state.", "The crystal's relaxation moved far from the starting structure.", "The magnetic order is undecided, since the lowest states are too close to rank with confidence."]}, "run_times": {"this_property": ["HSE06 single point with band energies (8 atoms, 32 k-points, bands at 6 k-points, spin-polarised): 12 min on 16 vCPUs (Intel Xeon)."]}}